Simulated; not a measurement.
{"formula": "KPbCoBr5", "space_group": "C2/c", "property": "refractive index and optical absorption", "method": {"name": "r²SCAN+U+rVV10 by independent particles, moved to HSE06's gap, without excitons, local fields, phonons or spin–orbit coupling", "program": "dft", "known_error": "We have no test on magnets, and in our tests on 54 other crystals with direct gaps over 1.2 eV, it missed the refractive index measured below the gap by 3% on average."}, "notes": ["In a magnet one shift for all transitions is crude, and those within an ion's own shell, which colour many such crystals, are missing. If p, d or f levels of Pb form a band edge, spin–orbit coupling mixes them, which can brighten a weak or forbidden transition, though not one that parity forbids, and can shrink the spread between polarisations.", "Spin–orbit coupling, which is left out, narrows the band gap by an estimated 0.18 eV, and may move the onsets by as much.", "The onsets share the error of HSE06's gap. In our tests on 44 magnetic insulators of 3d metals, HSE06 missed the measured gap, mostly an edge of absorption, by 0.7 eV on average, and was usually too wide.", "Coordinates of k are in the reciprocal axes of the conventional cell.", "The remaining notes are on the crystal's structure and ground state.", "In our tests on five chlorides and bromides, the gap in r²SCAN with a U was up to 1.5 eV too narrow.", "With spin–orbit coupling a gap in r²SCAN+U+rVV10 is usually too narrow, so it needn't be nearer the real one than the gap without.", "r²SCAN+U+rVV10 can choose the wrong magnetic order, or give one to a crystal that really has none."], "structure": {"cell": {"a": 9.384, "b": 12.608, "c": 10.227, "beta": 113.42}, "sites": [["K", "4e", 0, 0.3618, 0.25], ["Pb", "4a", 0, 0, 0], ["Co", "4e", 0, 0.6834, 0.25], ["Br", "4e", 0, 0.1098, 0.25], ["Br", "8f", 0.1362, 0.2108, 0.6399], ["Br", "8f", 0.1675, 0.4279, 0.9455]], "relaxed_in": "r²SCAN+U+rVV10 (U = 2.3 eV on Co)", "starting_structure": "a calculated one from the Alexandria database"}, "values": {"refractive_index_at_long_wavelengths": 1.89, "electronic_permittivity": 3.58, "refractive_index_at_589_nm": 1.96, "refractive_index_at_589_nm_by_polarisation": {"nearly perpendicular to the bc plane": 1.93, "along b": 1.96, "at 6° from c": 1.97}, "birefringence_at_long_wavelengths": 0.032, "birefringence_at_589_nm": 0.034, "abbe_number": 19, "onset_of_direct_absorption_at_1_per_μm_eV": 3.49, "onset_above_band_gap_eV": 0.06, "onset_of_direct_absorption_at_10_per_μm_eV": 4.74, "direct_absorption_at_589_nm_per_μm": 0, "efficiency_of_an_ideal_solar_cell_0.5_μm_thick_by_direct_absorption_percent": 1.3}, "ground_state": {"method": "r²SCAN+U+rVV10", "program": "dft", "energy_above_hull_meV_per_atom": 58, "magnetic_order": "antiferromagnetic"}, "notes_on_the_results": {"notes": ["Every transition is moved up by 0.78 eV, which makes the least direct gap 3.43 eV, as in HSE06. That is also its band gap.", "The transition across r²SCAN+U+rVV10's least direct gap, at the zone-boundary point k = (0, 1, 0), is forbidden or nearly so: its Kane energy 2|p|²/m is under 0.01 eV. The first transition at that point whose mean Kane energy is 1 eV or more lies 1.29 eV higher.", "Some polarisation reaches 1 per μm at 3.48 eV, and at 3.59 eV all of them do, a spread of 0.11 eV. The first polarisation lies along b and the last at 9° from c, 90° apart.", "Up to 10 eV, the mean ε₂, smoothed by 0.1 eV, has peaks of 0.71 at 3.8 eV, 5.2 at 6.1 eV and 2.9 at 7.3 eV."]}, "run_times": {"this_property": ["HSE06 single point with band energies (16 atoms, 18 k-points, bands at 5 k-points, spin-polarised): 96 s on 16 vCPUs (Intel Xeon).", "r²SCAN+U+rVV10 single point with independent-particle optics (16 atoms, 84 k-points, 180 bands, k·p interpolation between the k-points, spin-polarised): 5.3 min on 16 vCPUs (Intel Xeon).", "r²SCAN+U+rVV10 single point with independent-particle optics (16 atoms, 84 k-points, 1 k-point for the optics, 49 empty bands, spin-polarised): 4.7 min on 16 vCPUs (Intel Xeon).", "Together these used 3.1 vCPU-hours."]}}